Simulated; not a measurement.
{"formula": "Rb3AgCo2Cl8", "space_group": "P-3m1", "property": "refractive index and optical absorption", "method": {"name": "r²SCAN+U+rVV10 by independent particles, moved to HSE06's gap, without excitons, local fields, phonons or spin–orbit coupling", "program": "dft", "known_error": "We have no test on magnets, and in our tests on 54 other crystals with direct gaps over 1.2 eV, it missed the refractive index measured below the gap by 3% on average."}, "notes": ["In a magnet one shift for all transitions is crude, and those within an ion's own shell, which colour many such crystals, are missing.", "The onsets share the error of HSE06's gap. In our tests on 44 magnetic insulators of 3d metals, HSE06 missed the measured gap, mostly an edge of absorption, by 0.7 eV on average, and was usually too wide.", "The remaining notes are on the crystal's structure and ground state.", "In our tests on five chlorides and bromides, the gap in r²SCAN with a U was up to 1.5 eV too narrow.", "r²SCAN+U+rVV10 can choose the wrong magnetic order, or give one to a crystal that really has none."], "caution": "Some of these results are doubtful; see the notes after them.", "values": {"refractive_index_at_long_wavelengths": 1.69, "electronic_permittivity": 2.85, "refractive_index_at_589_nm": 1.72, "refractive_index_at_589_nm_by_polarisation": {"across c": 1.71, "along c": 1.74}, "birefringence_at_long_wavelengths": 0.035, "birefringence_at_589_nm": 0.037, "abbe_number": 34, "onset_of_direct_absorption_at_1_per_μm_eV": 4.38, "onset_above_band_gap_eV": 0.37, "onset_of_direct_absorption_at_10_per_μm_eV": 4.67, "direct_absorption_at_589_nm_per_μm": 0, "efficiency_of_an_ideal_solar_cell_0.5_μm_thick_by_direct_absorption_percent": 0.0}, "structure": {"cell": {"a": 7.097, "c": 9.117}, "sites": [["Rb", "1a", 0, 0, 0], ["Rb", "2d", "1/3", "2/3", 0.3817], ["Ag", "1b", 0, 0, 0.5], ["Co", "2d", "1/3", "2/3", 0.7977], ["Cl", "2d", "1/3", "2/3", 0.0411], ["Cl", "6i", 0.1657, 0.8343, 0.6914]], "relaxed_in": "r²SCAN+U+rVV10 (U = 2.3 eV on Co)", "starting_structure": "a calculated one from the Alexandria database"}, "ground_state": {"method": "r²SCAN+U+rVV10", "program": "dft", "energy_above_hull_meV_per_atom": 34, "magnetic_order": "antiferromagnetic"}, "notes_on_the_results": {"notes": ["Every transition is moved up by 1.16 eV, which makes the least direct gap 4.03 eV, as in HSE06. That is also its band gap, to within 0.02 eV.", "The transition across r²SCAN+U+rVV10's least direct gap is forbidden or nearly so: its Kane energy 2|p|²/m is under 0.01 eV. The first transition at that point whose mean Kane energy is 1 eV or more lies 1.98 eV higher.", "Direct absorption that is under 1 per μm, but can still matter in a thick piece, begins at the least direct gap of 4.03 eV.", "Some polarisation reaches 1 per μm at 4.24 eV, and at 4.49 eV all of them do, a spread of 0.25 eV. By axis, it is first reached at 4.26 eV across c and 4.48 eV along c. In between, the strongest absorption falls back to 1.8 per μm, at 4.33 eV.", "Up to 11 eV, the mean ε₂, smoothed by 0.1 eV, has peaks of 1.3 at 5.1 eV and 0.93 at 5.9 eV.", "The order of its spins splits polarisations that the given structure makes alike, so the spread of the onsets is unsure, and the birefringence may owe something to that order."]}, "run_times": {"this_property": ["HSE06 single point with band energies (28 atoms, 12 k-points, bands at 7 k-points, spin-polarised): 2.4 min on 32 vCPUs (Intel Xeon).", "r²SCAN+U+rVV10 single point with independent-particle optics (28 atoms, 72 k-points, 297 bands, k·p interpolation between the k-points, spin-polarised): 5.9 min on 16 vCPUs (Intel Xeon).", "r²SCAN+U+rVV10 single point with independent-particle optics (28 atoms, 72 k-points, 1 k-point for the optics, 80 empty bands, spin-polarised): 5.2 min on 16 vCPUs (Intel Xeon).", "Together these used 4.2 vCPU-hours."]}}